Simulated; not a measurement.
{"formula": "HgCdS2", "space_group": "P-4m2", "property": "band gap under pressure", "method": {"name": "r²SCAN+rVV10, from cells of slightly less and more volume with the shape and atoms relaxed, at 0 K", "program": "dft", "known_error": "In our tests of r²SCAN on nine mostly stiff crystals without moments, the gap's dE/d ln V was on average 1.0 eV from the measured one and its dE/dP 7 meV per GPa, though a soft crystal's error per GPa can be many times that."}, "notes": ["The slopes leave out spin–orbit coupling, which can change them.", "The remaining notes are on the crystal's structure and ground state.", "Without spin–orbit coupling, a narrow gap in r²SCAN+rVV10 of a compound of Sb, Te, Hg or Tl can be too wide as well as too narrow."], "structure": {"cell": {"a": 4.16, "c": 5.85}, "sites": [["Hg", "1a", 0, 0, 0], ["Cd", "1c", 0.5, 0.5, 0.5], ["S", "2g", 0, 0.5, 0.2533]], "relaxed_in": "r²SCAN+rVV10", "starting_structure": "a calculated one from the Open Quantum Materials Database"}, "values": {"gap_slope_with_pressure_meV_per_GPa": 27.9, "gap_slope_with_log_volume_eV": -1.75, "least_direct_gap_slope_with_log_volume_eV": -1.75, "hydrostatic_bulk_modulus_GPa": 62.6}, "ground_state": {"method": "r²SCAN+rVV10", "program": "dft", "energy_above_hull_meV_per_atom": 26, "band_gap_eV": 0.6, "band_gap_with_spin_orbit_eV": 0.58, "magnetic_order": "none"}, "notes_on_the_results": {"notes": ["With 2% less and more volume (steps of 0.02 in ln V), and the shape and atoms relaxed, the pressure changes by +1.31 and −1.19 GPa, which is a bulk modulus of 62.6 GPa. Each 1% of volume changes a by 0.32% and c by 0.35%.", "The r²SCAN+rVV10 gap changes by +35 meV when squeezed and by −35 meV when stretched, so dE/d ln V is −1.75 eV and dE/dP is 27.9 meV per GPa.", "The gap stays direct, so the least direct gap has nearly the same slope."]}, "run_times": {"this_property": ["r²SCAN+rVV10 relaxation in a fixed cell, 5 runs (4 atoms, 392 k-points): from 8 s (1 step) to 15 s (2 steps) on 4 vCPUs (AMD EPYC), summing to 53 s.", "r²SCAN+rVV10 single point with band energies, 3 runs (4 atoms, 216 k-points, bands at 64 k-points): 9 to 11 s each on 4 vCPUs (AMD EPYC), summing to 30 s.", "Together these used 5.5 vCPU-minutes."]}}